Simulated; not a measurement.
{"material": "amorphous In₈₀Sn₂₀ oxide", "family": "amorphous oxide semiconductors", "design": {"base": "In", "second": "Sn", "second_percent": 20, "third": null, "third_percent": 0, "fourth": null, "fourth_percent": 0}, "nominal_atomic_percent": {"In": 30.77, "O": 61.54, "Sn": 7.69}, "method": "One cell of this glass, which learned potentials quenched from the melt and DFT then relaxed. One cell's values scatter about the glass's. Springs kept the hot anions from pairing. So fast a quench leaves more disorder than a real glass has, and the composition may really crystallise or unmix. VASP then calculated the cells in r²SCAN+rVV10 at one k-point, without spin. A cell counts as relaxed if no force is over 0.15 eV/Å. A learned potential proposes how the ions follow a strain or a field, and directions in which it slides are pinned. That can leave one cell's modulus a fifth too high. The moduli are Voigt's averages, an upper bound. Neighbours are counted within 1.32 times the cation's usual distance to its three nearest anions, and their means are over the cations. The mean bond length averages each kind of bond's median. The formation energy is from the elements' crystals and molecules, whose runs had their own cutoff and k-meshes, with no correction. The electrons' responses are plain r²SCAN's. ε∞ is from our DFT code, by perturbation theory on a 3×3×3 mesh, with the cells as VASP had relaxed them. The ions' part of κ is VASP's, with Born charges from a finite field at one k-point. The spectrum is VASP's, of independent electrons on a 3×3×3 mesh, with the empty bands raised by HSE06's shift. Tauc's line is fitted where α is 30,000 to 200,000 per cm, and no gap is given where it ends well below the cells' lowest transitions. The index is at 633 nm, from our DFT code's ε∞, with that spectrum's dispersion.", "check_against_measurements": {"summary": "Against measurements on dense films and bulk glasses of oxides and oxynitrides, this method's mean error, and its root-mean-square error in a change, were: density 1% low and 5% (45 cases); Young's modulus 18% low and 21% (29 cases); index 1% high and 3% (34 cases); dielectric constant κ 3% low and 37% (76 cases); Tauc gap 13% low and 23% (31 cases, and 1 with no value). Over amorphous materials of all sorts, they were 1% high and 2% for 50 bond lengths, and 1% high and 13% for 53 coordination numbers. No formation energy or thermal conductivity was compared. Those cases had ε∞ from VASP's finite field at one k-point, so the index and κ with our DFT code's ε∞ haven't been compared with measurements.", "properties": {"density": {"bar": "met", "least_change_taken_as_resolved": "12%"}, "Young's modulus": {"bar": "missed, with an error in a change of 21% (23% among films), against a bar of 11% and 64% for predicting no change", "least_change_taken_as_resolved": "26%"}, "refractive index": {"bar": "missed, with an error in a change of 4.1% among films, against a bar of 3.5% and 19% for predicting no change", "least_change_taken_as_resolved": "7%"}, "dielectric constant κ": {"bar": "missed, with an error in a change of 37% (45% among films), against a bar of 15% and 90% for predicting no change", "least_change_taken_as_resolved": "57%"}, "mean bond length": {"bar": "missed, with an error in a change of 2.7% among films, against a bar of 2% and 22% for predicting no change", "least_change_taken_as_resolved": "4%"}, "mean coordination number": {"bar": "missed, with an error in a change of 13% (15% among films), against a bar of 10% and 69% for predicting no change", "least_change_taken_as_resolved": "17%"}}}, "atoms_in_the_cell": {"In": 30, "O": 61, "Sn": 8}, "density_g_per_cm3": 6.854, "youngs_modulus_gpa": 105.396, "mean_coordination": 5.737, "mean_bond_length_angstrom": 2.14, "formation_energy_ev_per_atom": -1.775, "static_dielectric_constant": 15.937, "refractive_index": 2.218, "bulk_modulus_gpa": 108.317, "shear_modulus_gpa": 39.391, "electronic_dielectric_constant": 4.549, "hse06_gap_between_levels_at_gamma_ev": 2.014, "failures": [], "structure_from_the_learned_potential": {"cubic_cell_side_angstrom": 10.942, "positions_angstrom": {"In": [[10.231, 3.432, 0.645], [6.62, 7.818, 2.392], [10.512, 9.844, 7.495], [3.661, 8.608, 7.313], [9.906, 9.416, 2.558], [9.929, 3.989, 5.156], [5.467, 0.56, 1.842], [7.497, 6.262, 10.768], [5.747, 2.828, 4.974], [9.211, 7.115, 5.635], [10.742, 0.967, 4.937], [5.05, 4.936, 1.852], [7.631, 10.212, 10.185], [2.472, 7.071, 1.936], [7.436, 10.486, 4.979], [5.636, 0.526, 7.515], [2.952, 3.399, 0.119], [1.364, 8.462, 4.495], [5.055, 8.331, 10.529], [2.059, 0.374, 2.493], [6.822, 2.749, 10.424], [2.902, 0.653, 5.89], [9.954, 4.877, 8.369], [8.659, 1.687, 7.399], [3.636, 3.603, 8.002], [2.363, 3.582, 3.347], [0.797, 2.141, 8.146], [3.023, 10.743, 9.879], [4.762, 6.022, 5.226], [10.825, 0.221, 10.657]], "O": [[8.514, 3.776, 7.212], [2.888, 4.987, 1.759], [8.988, 5.58, 4.22], [10.6, 5.626, 6.461], [6.147, 9.571, 8.694], [10.185, 1.415, 1.292], [3.17, 5.01, 9.721], [7.774, 8.602, 5.944], [10.888, 4.708, 2.037], [0.588, 9.446, 9.285], [9.243, 10.936, 6.194], [6.214, 6.703, 9.186], [3.694, 10.671, 7.907], [4.321, 2.042, 6.493], [8.172, 6.395, 7.43], [1.022, 4.339, 4.631], [7.193, 1.148, 8.952], [8.83, 8.813, 8.913], [8.661, 10.863, 3.34], [1.34, 7.356, 0.178], [2.512, 6.692, 4.665], [10.827, 3.458, 9.661], [10.097, 0.834, 8.834], [4.713, 10.449, 0.136], [2.106, 2.36, 1.668], [2.822, 8.935, 2.854], [2.21, 7.032, 7.43], [6.153, 9.787, 2.982], [6.951, 5.795, 1.779], [5.439, 10.237, 5.665], [7.006, 8.424, 0.34], [0.5, 10.341, 3.614], [5.046, 3.145, 0.64], [5.627, 3.53, 8.678], [5.215, 7.492, 3.907], [3.982, 0.384, 3.327], [4.51, 4.124, 3.758], [3.594, 4.809, 6.336], [8.178, 3.282, 1.08], [1.555, 4.03, 7.643], [7.272, 0.781, 0.721], [0.324, 7.592, 2.777], [10.472, 2.443, 6.463], [6.296, 4.68, 5.883], [1.712, 10.724, 0.518], [6.525, 1.877, 3.214], [6.981, 1.442, 6.087], [2.942, 9.49, 5.497], [2.667, 1.998, 9.391], [9.422, 6.678, 0.481], [1.815, 1.626, 4.344], [9.667, 9.572, 0.487], [1.09, 0.367, 6.861], [7.977, 4.572, 9.621], [3.331, 8.348, 9.422], [0.039, 6.541, 9.05], [9.509, 2.397, 3.896], [5.259, 7.433, 6.807], [8.626, 7.868, 3.071], [4.551, 7.07, 1.188], [10.774, 8.473, 5.89]], "Sn": [[10.418, 8.034, 10.267], [8.385, 1.695, 2.367], [2.085, 6.643, 9.391], [9.757, 6.238, 2.478], [7.003, 8.038, 7.719], [4.454, 9.395, 4.048], [1.701, 5.472, 6.144], [6.88, 4.838, 7.813]]}}, "structure_relaxed_by_dft": {"cubic_cell_side_angstrom": 10.917, "positions_angstrom": {"In": [[10.491, 3.275, 0.827], [6.597, 7.809, 2.388], [10.483, 9.807, 7.466], [3.646, 8.61, 7.263], [9.864, 9.415, 2.535], [9.858, 3.983, 5.2], [5.437, 0.621, 1.803], [7.497, 6.247, 10.742], [5.709, 2.814, 4.95], [9.167, 7.099, 5.625], [10.7, 0.966, 4.92], [5.073, 4.902, 1.874], [7.627, 10.189, 10.163], [2.48, 7.05, 1.925], [7.393, 10.448, 4.967], [5.609, 0.547, 7.506], [2.98, 3.392, 0.091], [1.344, 8.447, 4.459], [5.067, 8.302, 10.501], [1.981, 0.454, 2.457], [6.897, 2.754, 10.426], [2.893, 0.671, 5.818], [9.995, 4.767, 8.414], [8.627, 1.658, 7.383], [3.624, 3.592, 7.98], [2.254, 3.664, 3.302], [0.81, 2.101, 8.135], [3.036, 10.683, 9.834], [4.723, 6.004, 5.206], [10.813, 0.199, 10.61]], "O": [[8.502, 3.75, 7.206], [2.921, 4.969, 1.715], [8.957, 5.562, 4.205], [10.533, 5.623, 6.493], [6.134, 9.567, 8.66], [10.203, 1.254, 1.38], [3.195, 5.016, 9.684], [7.733, 8.588, 5.932], [0.064, 4.767, 2.069], [0.616, 9.396, 9.246], [9.211, 10.897, 6.167], [6.178, 6.705, 9.195], [3.677, 10.663, 7.865], [4.291, 2.058, 6.465], [8.111, 6.375, 7.396], [0.977, 4.331, 4.68], [7.184, 1.144, 8.943], [8.813, 8.764, 8.884], [8.631, 10.848, 3.358], [1.361, 7.368, 0.177], [2.487, 6.661, 4.631], [10.82, 3.319, 9.726], [10.06, 0.771, 8.792], [4.725, 10.434, 0.12], [1.841, 2.474, 1.562], [2.81, 8.915, 2.818], [2.168, 7.062, 7.41], [6.117, 9.8, 2.943], [6.966, 5.763, 1.785], [5.385, 10.232, 5.635], [7.015, 8.416, 0.35], [0.496, 10.325, 3.607], [5.058, 3.066, 0.678], [5.621, 3.498, 8.673], [5.212, 7.5, 3.922], [3.925, 0.429, 3.273], [4.458, 4.122, 3.761], [3.552, 4.829, 6.358], [8.332, 3.259, 1.068], [1.497, 4.047, 7.679], [7.281, 0.792, 0.722], [0.307, 7.59, 2.754], [10.449, 2.422, 6.467], [6.259, 4.654, 5.868], [1.738, 10.743, 0.496], [6.506, 1.912, 3.19], [6.95, 1.439, 6.066], [2.913, 9.48, 5.452], [2.707, 1.994, 9.354], [9.41, 6.66, 0.491], [1.788, 1.68, 4.286], [9.646, 9.536, 0.462], [1.102, 0.359, 6.826], [7.964, 4.555, 9.597], [3.343, 8.345, 9.391], [0.055, 6.463, 9.072], [9.52, 2.427, 3.862], [5.224, 7.398, 6.803], [8.593, 7.863, 3.079], [4.572, 7.05, 1.199], [10.744, 8.439, 5.874]], "Sn": [[10.402, 7.996, 10.232], [8.373, 1.691, 2.368], [2.102, 6.647, 9.369], [9.73, 6.219, 2.472], [6.968, 8.012, 7.704], [4.421, 9.402, 3.996], [1.657, 5.486, 6.159], [6.866, 4.807, 7.792]]}}, "run_times": ["melt and quench on the learned potential PET-MAD-S 1.6, 3 runs (99 atoms): 3,208 to 3,982 s each on 16 vCPUs (AMD EPYC, Intel Xeon).", "r²SCAN response to a field in our DFT code, 4 runs (96 to 99 atoms): 30 to 31 s each on one H100."]}